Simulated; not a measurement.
{"formula": "Nb6CoRu", "space_group": "Pm-3", "property": "plasma frequency and Fermi velocity", "method": {"name": "r²SCAN", "program": "The DFT code and BoltzTraP2 26.3.1", "known_error": "In our tests on 28 metals, its plasma frequencies missed the measured ones by 13% in the median and were mostly too high, most of all in the magnets Fe and FeSn, at 1.7 and 2.6 times the measured."}, "notes": ["BoltzTraP2 interpolated the bands from 869 irreducible k-points. The sums over the Fermi surface are at 300 K, without spin–orbit coupling, averaged over magnetic domains. The plasma frequency is Drude's, unscreened. All electrons are taken to have one mean free path λ, which isn't calculated. Correlations that make electrons heavier are left out.", "These are the figures of the magnetic order that is given, and can change much with that order.", "The remaining notes are on the crystal's structure and ground state.", "r²SCAN puts the magnetic metals Cr, Fe and Co too low in energy beside many of their compounds, so one that has been made can seem unstable, most of all where that element is among its competing phases.", "r²SCAN can give a metal moments that are too large, or that the real one lacks, and can choose the wrong order."], "structure": {"cell": {"a": 5.11}, "sites": [["Nb", "6f", 0.25, 0, 0.5], ["Co", "1a", 0, 0, 0], ["Ru", "1b", 0.5, 0.5, 0.5]], "relaxed_in": "r²SCAN", "starting_structure": "a guess, made by putting other elements into a structure that a learned potential had relaxed, and scaling its cell"}, "values": {"plasma_frequency_eV": 3.2, "rms_fermi_velocity_1e5_m_per_s": 3.11, "resistivity_times_mean_free_path_1e-16_ohm_m2": 16.8}, "ground_state": {"method": "r²SCAN", "program": "dft", "energy_above_hull_meV_per_atom": 41, "magnetic_order": "antiferromagnetic"}, "notes_on_the_results": {"notes": ["On their own k-mesh, these sums have 0.68 states per eV and atom at the Fermi level."]}, "run_times": {"this_property": ["r²SCAN single point with band energies, 9 runs (16 atoms, 320 k-points, spin-polarised): from 39 s (bands at 290 k-points) to 77 s (bands at 320 k-points) on 16 vCPUs, summing to 8.4 min.", "BoltzTraP2, band interpolation and Boltzmann transport, 4 runs (16 atoms, 24 bands): from 5 s (63 irreducible k-points) to 11 s (869 irreducible k-points) on 4 vCPUs (AMD EPYC), summing to 30 s.", "Together these used 2.3 vCPU-hours."]}}